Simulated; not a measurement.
{"formula": "Mg5Cu4", "space_group": "C2/m", "property": "Bader charges", "method": {"name": "r²SCAN, with Bader's analysis of the density", "program": "our DFT code", "known_error": "In our tests on over 100 crystals, our DFT code's and VASP's mean charges of an element differed by 0.01 e in the median, and by about 0.3 e at most, in perchlorates, where our DFT code's match a calculation with all the electrons."}, "notes": ["Sites are numbered by element in the order of the structure's list, and are given only where an element's atoms differ by 0.05 e or more.", "A Bader charge is not an oxidation state: in a salt it's usually smaller, and in an alloy it also counts how the atoms share the space.", "Our own script averages the atoms' charges, and gives any maximum of the density on a bond between two like atoms of a non-metal or metalloid to those atoms.", "Electrons between the atoms, as in an electride, count as an atom's unless the density has a maximum there."], "caution": "The crystal's structure or ground state is in some doubt; see the notes after the results.", "structure": {"cell": {"a": 9.602, "b": 4.444, "c": 8.251, "beta": 125.05}, "sites": [["Mg", "2a", 0, 0, 0], ["Mg", "4i", 0.1271, 0, 0.4454], ["Mg", "4i", 0.2419, 0, 0.8736], ["Cu", "4i", 0.3548, 0, 0.3481], ["Cu", "4i", 0.5347, 0, 0.2279]], "relaxed_in": "r²SCAN", "starting_structure": "a calculated one from the Alexandria database"}, "values": {"mean_charges_e": {"Mg": 1.49, "Cu": -1.86}, "charges_of_unlike_sites_e": {"Mg1": 1.48, "Mg2": 1.52, "Mg3": 1.47, "Cu1": -1.64, "Cu2": -2.09}, "mean_basin_volumes_Å3": {"Mg": 6.6, "Cu": 27.8}}, "ground_state": {"method": "r²SCAN", "program": "our DFT code", "energy_above_hull_meV_per_atom": 64, "magnetic_order": "none"}, "notes_on_the_results": {"notes": ["The remaining notes are on the crystal's structure and ground state.", "The crystal's relaxation moved far from the starting structure."]}, "run_times": {"this_property": ["Our DFT code, r²SCAN single point with Bader charges (9 atoms, 648 k-points): 13 s on 16 vCPUs (AMD EPYC)."]}}